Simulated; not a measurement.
{"formula": "Ba3InS4Cl", "space_group": "I4/mcm", "property": "orbital make-up of the electronic states", "method": {"name": "r²SCAN+rVV10, with Löwdin's projections of the states", "program": "our DFT code", "known_error": "In our tests on 61 crystals, our DFT code and VASP agreed within 0.05 eV on a centre and 1 point on a share nine times in ten, but another choice of orbitals often changes a share by 10 to 60% of itself, and typically moves a centre by 0.1 eV, or by 0.3 for an early metal's d and 0.7 for a metal's p."}, "notes": ["Our DFT code projects the states on free atoms' orbitals, made orthogonal by Löwdin's method, and our own script averages over energy, so counts and shares are approximate.", "A shell's centre is the mean energy of the middle 80% of its filled states, over all its element's atoms, and its marks are the means around their 10% and 90% points. Its count includes its share of the bonds, so a formally empty shell has one too.", "Energies are from the valence-band top, and states are counted down to −17 eV. A shell may have gaps between its marks, so its centre is a mean and needn't be a level. Weight in a distant band can pull a mark far out, and the centre too.", "The shares of the highest filled and the lowest empty state are means over any states that are degenerate with them. Those within 0.3 eV can differ, since a flatter band nearby can outweigh that state.", "The rest of the states lies in shells that aren't named, such as most elements' outer s, or in no orbital, as between the atoms. Most metals' empty p shells aren't projected on, so their neighbours' counts and shares take in part of that weight.", "The empty d shell of Ba is projected on for the shares, and not for the counts.", "The d shell of Ba is wide enough to take in part of the neighbours' states, so its weight in the filled states can be too high.", "These states are calculated without spin–orbit coupling, which would split Ba 5p and In 5p.", "The remaining notes are on the crystal's structure and ground state.", "The gap in r²SCAN+rVV10 is typically 20 to 30% too narrow, by our tests."], "values": {"filled_shells": {"Ba 5p": {"electrons_per_atom": 6.0, "centre_eV": -11.94, "lower_mark_eV": -12.6, "upper_mark_eV": -10.8}, "In 5s": {"electrons_per_atom": 0.9, "centre_eV": -6.21, "lower_mark_eV": -12.2, "upper_mark_eV": -4.3}, "In 5p": {"electrons_per_atom": 1.7, "centre_eV": null, "lower_mark_eV": null, "upper_mark_eV": -1.8}, "S 3p": {"electrons_per_atom": 5.2, "centre_eV": -1.21, "lower_mark_eV": -3.2, "upper_mark_eV": -0.4}, "Cl 3p": {"electrons_per_atom": 5.8, "centre_eV": -2.96, "lower_mark_eV": -3.3, "upper_mark_eV": -1.9}}, "shares_within_0.3_eV_of_the_valence_band_top_percent": {"S 3p": 90, "Ba 5d": 6, "Cl 3p": 1, "the rest": 3}, "shares_within_0.3_eV_of_the_conduction_band_bottom_percent": {"Ba 5d": 64, "In 5s": 14, "S 3p": 9, "the rest": 12}, "shares_of_the_highest_filled_state_percent": {"S 3p": 94, "Ba 5d": 2, "Cl 3p": 1, "the rest": 3}, "shares_of_the_lowest_empty_state_percent": {"Ba 5d": 67, "In 5s": 14, "S 3p": 7, "the rest": 12}}, "structure": {"cell": {"a": 8.335, "c": 14.435}, "sites": [["Ba", "4a", 0, 0, 0.25], ["Ba", "8h", 0.1533, 0.6533, 0], ["In", "4b", 0, 0.5, 0.25], ["S", "16l", 0.1597, 0.6597, 0.3574], ["Cl", "4c", 0, 0, 0]], "relaxed_in": "r²SCAN+rVV10", "starting_structure": "a measured one from the Crystallography Open Database"}, "ground_state": {"method": "r²SCAN+rVV10", "program": "our DFT code", "energy_above_hull_meV_per_atom": 0, "magnetic_order": "none"}, "notes_on_the_results": {"notes": ["Part of In 5p lies far down, among the s bands, which pull its lower mark down to −12.2 eV, and can pull its centre too, which comes out at −5.40 eV, so neither is given as a value.", "The highest energy at which Ba 5p holds most of the states is −11.39 eV, with no empty range between that and the next filled states."]}, "run_times": {"this_property": ["Our DFT code, r²SCAN+rVV10 single point with density of states, 2 runs (18 atoms, 4×4×4 k-mesh, 8×8×8 k-mesh for the density of states): 30 to 39 s each on 16 vCPUs (AMD EPYC).", "Of these, the runs added for the analysis of the shells (methods run: r²SCAN+rVV10) used 10 vCPU-minutes.", "Of these, the runs added for the analysis of the band edges (methods run: r²SCAN+rVV10) used 8.0 vCPU-minutes.", "A calculation may also rest on runs that weren't added for it."]}}